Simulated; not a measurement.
{"material": "amorphous Ge₄₂Te₃₅Se₂₃", "family": "selector and phase-change alloys", "design": {"base": "Ge", "second": "Te", "second_percent": 35, "third": "Se", "third_percent": 23, "fourth": null, "fourth_percent": 0}, "nominal_atomic_percent": {"Ge": 42.0, "Se": 23.0, "Te": 35.0}, "method": "A learned potential (a NEP) cooled 6 melts of about 100 atoms (starting temperature 1200 K) at 0.7 K/ps, under 0.3 GPa, and another, PET-MAD, annealed them. r²SCAN+rVV10 then relaxed each glass's atoms and volume at 0 K. The melts were cooled under a load, which was chosen to bring six trial glasses near their measured densities. So fast a quench leaves more disorder than a real glass has, and the composition may really crystallise or unmix. The cells were relaxed in r²SCAN+rVV10 at one k-point, without spin, first by VASP and then more tightly by our DFT code, which moved a cell's atoms by up to 0.79 Å. The density, the neighbours, the spectrum and HSE06's levels are our DFT code's, of the cells as it left them. The moduli, the formation energy and any dielectric constant are VASP's, of the cells as VASP had left them. A cell counts as relaxed if no force is over 0.15 eV/Å. A learned potential proposes how the ions follow a strain or a field, and directions in which it slides are pinned. That can leave one cell's modulus a fifth too high. The moduli are Voigt's averages, an upper bound. Neighbours are counted within 0.4 Å of the sum of their covalent radii but not across four-membered rings, and their means are over the atoms. The mean bond length averages each kind of bond's median. The formation energy is from the elements' crystals and molecules, whose runs had their own cutoff and k-meshes, with no correction. The electrons' responses are plain r²SCAN's. The spectrum is our DFT code's, of independent electrons on a 2×2×2 mesh, with the empty bands raised by HSE06's shift. Tauc's line is fitted where α is 100,000 to 400,000 per cm. The index is at 1550 nm, from that spectrum alone. The index leaves out the defects' absorption, below the Tauc gap or under 0.25 eV in r²SCAN. A nearly gapless cell's index can be a fifth from the others'. The gap between a cell's HSE06 levels is left out where its gap at Γ in r²SCAN+rVV10 is under 0.25 eV, as such a cell may have a lower state with spin. In plain r²SCAN the mean gap of the cells whose HSE06 gaps are given is 0.50 eV at Γ, but 0.39 eV on the spectrum's mesh, so a gap at Γ can overstate a cell's band gap.", "check_against_measurements": {"summary": "Against measurements on chalcogenide films and glasses, this method's mean error, and its root-mean-square error in a change, were: density 3% low and 4% (32 cases, and 1 with no value); Young's modulus 14% low and 20% (32 cases); index 7% high and 11% (18 cases); dielectric constant κ 4% high and 24% (8 cases, and 2 with no value); Tauc gap 22% low and 29% (27 cases). Over amorphous materials of all sorts, they were 1% high and 2% for 50 bond lengths, and 1% high and 13% for 53 coordination numbers. Between like materials the Tauc gap did no better than predicting no change. There were too few cases to judge dielectric constant κ. No formation energy or thermal conductivity was compared. The check didn't have our DFT code's relaxation, spectra and levels, so the errors with those are untested.", "properties": {"density": {"bar": "met", "least_change_taken_as_resolved": "10%"}, "Young's modulus": {"bar": "missed, with an error in a change of 20%, against a bar of 13% and 44% for predicting no change", "least_change_taken_as_resolved": "22%"}, "refractive index": {"bar": "missed, with an error in a change of 11%, against a bar of 3.5% and 22% for predicting no change", "least_change_taken_as_resolved": "13%"}, "mean bond length": {"bar": "missed, with an error in a change of 2.7% among films, against a bar of 2% and 22% for predicting no change", "least_change_taken_as_resolved": "4%"}, "mean coordination number": {"bar": "missed, with an error in a change of 13% (15% among films), against a bar of 10% and 69% for predicting no change", "least_change_taken_as_resolved": "17%"}}, "failed": {"Tauc gap, between like materials": "an error in a change of 29%, against a bar of 9% and 24% for predicting no change"}}, "density_g_per_cm3": {"mean": 5.126, "standard_error": 0.033, "cells": 6}, "youngs_modulus_gpa": null, "refractive_index": {"mean": 3.883, "standard_error": 0.084, "cells": 6}, "static_dielectric_constant": {"mean": 17.972, "standard_error": 1.602, "cells": 2}, "tauc_gap_ev": {"mean": 0.603, "standard_error": 0.032, "cells": 6}, "mean_coordination": {"mean": 2.853, "standard_error": 0.015, "cells": 6}, "mean_bond_length_angstrom": {"mean": 2.584, "standard_error": 0.008, "cells": 6}, "formation_energy_ev_per_atom": {"mean": -0.033, "standard_error": 0.002, "cells": 6}, "reuss_lower_bound_on_youngs_modulus_gpa": null, "neighbours": {"Ge": {"Ge": {"number": 0.437, "median_distance_angstrom": 2.565}, "Se": {"number": 1.246, "median_distance_angstrom": 2.436}, "Te": {"number": 1.877, "median_distance_angstrom": 2.679}}, "Se": {"Ge": {"number": 2.275, "median_distance_angstrom": 2.436}}, "Te": {"Ge": {"number": 2.252, "median_distance_angstrom": 2.679}, "Te": {"number": 0.124, "median_distance_angstrom": 2.8}}}, "spectrum": {"note": "Near and below the gap it includes the defect states that so fast a quench leaves. There one cell's transition can dominate, and so coarse a mesh can exaggerate it. Points that those lowest transitions dominate are left out.", "photon_energy_ev": [0.1, 1.1, 1.6, 2.1, 2.6, 3.1, 3.6], "epsilon_2": [0.0, 4.268, 7.419, 9.432, 10.838, 12.085, 12.728]}, "each_cells_hse06_gap_between_levels_at_gamma_ev": [1.156, null, 0.868, 0.744, 0.474, 0.498], "hse06_shift_of_the_spectrum_ev": 0.317, "each_cells_refractive_index": [3.633, 3.978, 3.682, 3.852, 4.004, 4.164], "notes_on_the_results": {"why_null": "Values of youngs_modulus_gpa and reuss_lower_bound_on_youngs_modulus_gpa that aren't known to be sound are left out.", "remarks": ["Cell 2 gave no response to a field. As VASP had left it, its gap in r²SCAN is under 0.25 eV, which is too narrow for a finite field.", "Cell 4 gave no response to a field. As VASP had left it, its Born charges missed their sum rule by over 0.1 e an atom, as a stalled run's can, and it is left out.", "HSE06's highest filled and lowest empty levels at Γ may be a defect's.", "HSE06's shift is how much further apart it puts the six levels on each side of the gap, on average, than r²SCAN does.", "Tauc's line is fitted to the cells' mean r²SCAN spectrum of independent electrons, raised by HSE06's shift, where α is 100,000 to 400,000 cm⁻¹.", "The cells that have a spectrum have a mean density of 5.126 g/cm³.", "These cells' mean spectrum absorbs at the index's wavelength (α is about 20,000 cm⁻¹), so that figure is the real part."]}, "run_times": ["melt and quench on a learned NEP in LAMMPS, and an anneal on PET-MAD-S 1.6, 6 runs (100 atoms): 845 to 1,265 s each on 4 vCPUs (AMD EPYC).", "r²SCAN+rVV10 relaxation in our DFT code, 6 runs (100 atoms): 79 to 498 s each on 8 vCPUs (AMD EPYC, Intel Xeon).", "r²SCAN optical spectrum and HSE06 levels in our DFT code, 6 runs (100 atoms): 121 to 219 s each on 16 vCPUs (AMD EPYC)."]}